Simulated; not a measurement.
{"formula": "Mo3Te2S4", "space_group": "P3m1", "property": "Seebeck coefficient against doping and temperature", "of": {"carriers": "holes"}, "method": {"name": "Boltzmann equation at a constant relaxation time, on r²SCAN's bands with spin–orbit coupling and without rVV10", "program": "The DFT code and BoltzTraP2 26.3.1", "known_error": "In our tests on six undoped semimetals at 300 K, it had the wrong sign in four, and missed the measured coefficients by 9 to 177 μV/K. In later tests with the DFT code on ScAs and WSi₂, whose bands overlap by over 1 eV, it had the right signs, and missed their small coefficients by up to 7 μV/K. In our tests on 18 doped crystals with gaps under 1 eV in r²SCAN, it missed 76 measured coefficients by 24 μV/K in the median, and nine in ten by under 100. Our checks add no k-points between the lines that a note describes, so a value can occasionally be off by several times what they show, above all where many bands cross near an edge, as in a supercell."}, "notes": ["Each mass is that of one parabolic band with as many holes and the same conductivity or Seebeck coefficient. Those are of the holes alone, and count the undoped crystal's own among them.", "While one sign of carrier conducts, the coefficient depends on how the relaxation time changes with energy, and not on its length. The second set of values has scattering in proportion to the density of states, which in doped crystals missed measurements by more, nearly always falling short, and sometimes had the wrong sign. Among undoped semimetals it had the measured sign in CoSi, NbP, NbAs, TaAs and ScAs, but on r²SCAN's bands not in Fe₂VAl.", "Doping only moves the Fermi level in the static crystal's bands, which is crude at 10²¹ per cm³. Phonon drag and polarons are left out, and whether the crystal can be so doped or so heated isn't calculated."], "caution": "Some of these results are doubtful; see the notes after them.", "structure": {"cell": {"a": 3.283, "c": 20.191}, "sites": [["Mo", "1a", 0, 0, 0], ["Mo", "1a", 0, 0, 0.3635], ["Mo", "1b", "1/3", "2/3", 0.667], ["Te", "1b", "1/3", "2/3", 0.0941], ["Te", "1b", "1/3", "2/3", 0.9058], ["S", "1a", 0, 0, 0.5917], ["S", "1a", 0, 0, 0.7424], ["S", "1b", "1/3", "2/3", 0.2881], ["S", "1b", "1/3", "2/3", 0.4388]], "relaxed_in": "r²SCAN+rVV10", "starting_structure": "a calculated one from the Alexandria database"}, "values": {"net_doping_per_cm3": [1e+18, 1e+19, 1e+20, 1e+21], "seebeck_coefficient_microvolt_per_K": {"300 K": [11, 12, 22, 20], "600 K": [0, 1, 12, 37], "900 K": [-9, -8, 0, 39]}, "seebeck_coefficient_with_scattering_by_density_of_states_microvolt_per_K": {"300 K": [-14, -11, 12, 1], "600 K": [-21, -20, -9, 4], "900 K": [-27, -27, -23, -6]}, "seebeck_coefficient_by_axis_microvolt_per_K": {"a": {"300 K": [11, 12, 22, 20], "600 K": [0, 1, 12, 37], "900 K": [-9, -8, 0, 39]}, "c": {"300 K": [null, null, null, null], "600 K": [null, null, null, null], "900 K": [null, null, null, null]}}, "conductivity_over_relaxation_time_1e18_per_ohm_m_s": {"300 K": [14, 14, 15, 28], "600 K": [18, 18, 18, 27], "900 K": [21, 21, 21, 27]}, "conductivity_over_relaxation_time_by_axis_1e18_per_ohm_m_s": {"a": {"300 K": [21, 21, 22, 42], "600 K": [27, 27, 27, 41], "900 K": [32, 32, 32, 40]}, "c": {"300 K": [null, null, null, null], "600 K": [null, null, null, null], "900 K": [null, null, null, null]}}, "undoped_seebeck_coefficient_microvolt_per_K": {"300 K": 11, "600 K": 0, "900 K": -9}, "undoped_seebeck_coefficient_with_scattering_by_density_of_states_microvolt_per_K": {"300 K": -14, "600 K": -21, "900 K": -28}, "undoped_seebeck_coefficient_by_axis_microvolt_per_K": {"a": {"300 K": 11, "600 K": 0, "900 K": -9}, "c": {"300 K": null, "600 K": null, "900 K": null}}, "undoped_conductivity_over_relaxation_time_1e18_per_ohm_m_s": {"300 K": 14, "600 K": 18, "900 K": 21}, "undoped_conductivity_over_relaxation_time_by_axis_1e18_per_ohm_m_s": {"a": {"300 K": 21, "600 K": 27, "900 K": 32}, "c": {"300 K": null, "600 K": null, "900 K": null}}, "undoped_carriers_of_each_sign_per_cm3": {"300 K": 1.6e+20, "600 K": 2.3e+20, "900 K": 3.2e+20}, "fermi_level_below_the_valence_band_top_eV": {"300 K": [0.02, 0.02, 0.04, 0.19], "600 K": [0.02, 0.02, 0.03, 0.19], "900 K": [0.01, 0.01, 0.03, 0.17]}, "conductivity_mass_in_electron_masses": {"300 K": [0.68, 0.68, 0.68, 1.0], "600 K": [0.78, 0.78, 0.79, 1.1], "900 K": [0.94, 0.94, 0.95, 1.2]}, "seebeck_mass_in_electron_masses": {"300 K": [1.8, 1.7, 1.6, 0.68], "600 K": [1.3, 1.3, 1.2, 0.81], "900 K": [1.1, 1.1, 1.1, 0.86]}, "highest_power_factor_over_relaxation_time_1e10_W_per_m_K2_s": {"300 K": 2.3, "600 K": 3.9, "900 K": 4.0}, "doping_at_that_power_factor_per_cm3": {"300 K": 5e+20, "600 K": 8e+20, "900 K": 1e+21}, "seebeck_coefficient_at_that_power_factor_microvolt_per_K": {"300 K": 34, "600 K": 39, "900 K": 39}, "overlap_of_these_bands_eV": 0.07}, "ground_state": {"method": "r²SCAN+rVV10", "program": "dft", "energy_above_hull_meV_per_atom": 84, "magnetic_order": "none"}, "notes_on_the_results": {"notes": ["The undoped crystal's own electrons and holes change the coefficient by 10 μV/K or more up to 10²⁰ per cm³ at 300 K, up to 10²¹ at 600 K and up to 10²¹ at 900 K, and the second set's often at heavier doping and lower temperature too. Those values, of which some even have their sign reversed, hang on the overlap, and on giving electrons and holes the same relaxation time. r²SCAN can close a real gap. HSE06 gives these bands no gap.", "The bands have an overlap of 0.07 eV, against a gap or overlap of under 0.05 eV without spin–orbit coupling. A narrow gap or an overlap can change much with the method, and these results with it.", "The sums count the calculated bands' states within 1.2 eV of the band edges, with BoltzTraP2's limit on the Fermi function's argument (fd._FD_XMAX) set to 60. For the second set, our script finds the mean squared velocity at each energy in bins of 0.005 meV, on up to eight randomly shifted k-meshes.", "BoltzTraP2 interpolated the bands from 547 k-points that symmetry leaves distinct, and misses further points near the edges by about 4 meV. The crystal's lattice planes lie up to 20.2 Å apart, so each k-point near a band edge was put on a line of 16 across the zone, at right angles to those planes. As a check, the sums were repeated with lines of half as many, and with a Fourier series that is smoother from one line to the next, and on a coarser mesh of the interpolated bands, each time with other random shifts. That changes the given tables of Seebeck coefficients and conductivities by 1% or less, with a coefficient's size taken as at least 86 μV/K and at most 500. Any that it changes by over 5%, or doesn't give, is null, as is an axis's coefficient wherever its conductivity is. So is any mass or power factor that rests on one, or itself changes by over 10%, or whose best doping isn't settled.", "If the real crystal has a gap, even HSE06 may leave it too narrow or closed, since the structure was relaxed without one, which can move the bonds that set it.", "The undoped values hang on the overlap, and the coefficient above all on the assumption that electrons and holes have the same relaxation time. At 300 K the two sets disagree even in its sign, so the bands alone don't settle it.", "The values without an axis are for grains of all orientations side by side. It can conduct under 5% as well along c as it does at best, so the coefficient there is of little use, and a few carriers of the other sign can set it.", "The highest power factor is sought among the dopings of 10¹⁷ to 10²¹ per cm³ that give the coefficient the carriers' own sign, and leave the Fermi level within 0.5 eV of the overlap. At 900 K it is still rising at one of those limits. At 300, 600 and 900 K its coefficient is under 100 μV/K in size, so the carriers' own conduction of heat would leave a poor thermoelectric.", "The remaining notes are on the crystal's structure and ground state.", "The ground state's bands, in r²SCAN+rVV10, touch or overlap only slightly, and that functional can close a real gap."]}, "run_times": {"this_property": ["r²SCAN single point, 3 runs (9 atoms): from 15 s (98 k-points) to 32 s (450 k-points) on 4 vCPUs (Intel Xeon), summing to 63 s.", "r²SCAN single point with band energies, 2 runs (9 atoms, 288 k-points): 10 s (bands at 172 k-points) and 25 s (bands at 481 k-points) on 16 vCPUs (Intel Xeon).", "r²SCAN single point with band energies, 2 runs (9 atoms, 288 k-points): 19 s (bands at 11 k-points) and 25 s (bands at 54 k-points) on 4 vCPUs (Intel Xeon).", "r²SCAN+SOC single point with band energies, 3 runs (9 atoms, 338 k-points): from 21 s (bands at 32 k-points) to 48 s (bands at 115 k-points) on 16 vCPUs (Intel Xeon), summing to 1.7 min.", "r²SCAN+SOC single point with band energies, 2 runs (9 atoms, 338 k-points): 4.2 min (bands at 182 k-points) and 4.6 min (bands at 181 k-points) on 4 vCPUs (Intel Xeon).", "BoltzTraP2, band interpolation and Boltzmann transport, 4 runs (9 atoms, 18 bands): from 27 s (279 irreducible k-points) to 1.9 min (547 irreducible k-points) on 4 vCPUs (AMD EPYC), summing to 4.9 min.", "Together these used 98 vCPU-minutes."]}}